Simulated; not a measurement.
{"formula": "SmDyNCl3", "space_group": "C2/m", "property": "orbital make-up of the electronic states", "method": {"name": "r²SCAN+rVV10, with Löwdin's projections of the states", "program": "our DFT code", "known_error": "In our tests on 61 crystals, our DFT code and VASP agreed within 0.05 eV on a centre and 1 point on a share nine times in ten, but another choice of orbitals often changes a share by 10 to 60% of itself, and typically moves a centre by 0.1 eV, or by 0.3 for an early metal's d and 0.7 for a metal's p."}, "notes": ["Our DFT code projects the states on free atoms' orbitals, made orthogonal by Löwdin's method, and our own script averages over energy, so counts and shares are approximate.", "A shell's centre is the mean energy of the middle 80% of its filled states, over all its element's atoms, and its marks are the means around their 10% and 90% points. Its count includes its share of the bonds, so a formally empty shell has one too.", "What a shell has below the lowest energy that is counted, as in the 2s bands of N, O and F, is left out, so its count can be short.", "Energies are from the valence-band top, and states are counted down to −12 eV. A shell may have gaps between its marks, so its centre is a mean and needn't be a level. Weight in a distant band can pull a mark far out, and the centre too.", "The shares of the highest filled and the lowest empty state are means over any states that are degenerate with them. Those within 0.3 eV can differ, since a flatter band nearby can outweigh that state.", "The rest of the states lies in shells that aren't named, such as most elements' outer s, or in no orbital, as between the atoms. Most metals' empty p shells aren't projected on, so their neighbours' counts and shares take in part of that weight.", "The d shells of Sm and Dy are wide enough to take in part of the neighbours' states, so their weight in the filled states can be too high.", "The remaining notes are on the crystal's structure and ground state.", "Sm and Dy are calculated as trivalent, with their 4f electrons held in the core, so those moments and levels are left out. Their PAW files are pslibrary's, regenerated with an added f projector that was set by agreement with VASP.", "Sm's empty 4f level may really lie below the conduction band, and narrow the gap.", "The gap in r²SCAN+rVV10 is usually too narrow, unless a real 4f level lies inside it."], "caution": "The crystal's structure or ground state is in some doubt; see the notes after the results.", "structure": {"cell": {"a": 15.382, "b": 3.878, "c": 10.402, "beta": 118.19}, "sites": [["Sm", "4i", 0.1364, 0, 0.2943], ["Dy", "4i", 0.4102, 0, 0.0484], ["N", "4i", 0.426, 0, 0.8457], ["Cl", "4i", 0.0578, 0, 0.7481], ["Cl", "4i", 0.2268, 0, 0.111], ["Cl", "4i", 0.3413, 0, 0.4831]], "relaxed_in": "r²SCAN+rVV10", "starting_structure": "a calculated one from the Open Quantum Materials Database"}, "values": {"filled_shells": {"Sm 5d": {"electrons_per_atom": 1.5, "centre_eV": -2.81, "lower_mark_eV": -7.6, "upper_mark_eV": -0.8}, "Dy 5d": {"electrons_per_atom": 1.6, "centre_eV": -2.89, "lower_mark_eV": -8.3, "upper_mark_eV": -0.8}, "N 2p": {"electrons_per_atom": 4.1, "centre_eV": -1.09, "lower_mark_eV": -2.4, "upper_mark_eV": -0.5}, "Cl 3p": {"electrons_per_atom": 5.4, "centre_eV": -3.48, "lower_mark_eV": -4.7, "upper_mark_eV": -2.3}}, "shares_within_0.3_eV_of_the_valence_band_top_percent": {"N 2p": 78, "Dy 5d": 7, "Sm 5d": 6, "Cl 3p": 5, "the rest": 4}, "shares_within_0.3_eV_of_the_conduction_band_bottom_percent": {"Dy 5d": 51, "Sm 5d": 19, "Cl 3p": 14, "N 2p": 3, "the rest": 13}, "shares_of_the_highest_filled_state_percent": {"N 2p": 81, "Dy 5d": 7, "Cl 3p": 5, "Sm 5d": 3, "the rest": 4}, "shares_of_the_lowest_empty_state_percent": {"Dy 5d": 50, "Sm 5d": 19, "Cl 3p": 14, "N 2p": 1, "the rest": 15}}, "ground_state": {"method": "r²SCAN+rVV10", "program": "our DFT code", "energy_above_hull_meV_per_atom": 8, "magnetic_order_without_4f_moments": "none"}, "notes_on_the_results": {"notes": ["The remaining notes are on the crystal's structure and ground state.", "The crystal's strongest bonds, judged by their lengths, formed layers before its relaxation, and now form a three-dimensional network."]}, "run_times": {"this_property": ["Our DFT code, r²SCAN+rVV10 single point with density of states (12 atoms, 7×7×7 k-mesh, 15×15×15 k-mesh for the density of states): 2.2 min on 16 vCPUs (Intel Xeon)."]}}